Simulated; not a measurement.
{"formula": "Cs2AgBiCl6", "space_group": "Fm-3m", "property": "the gap and the moments in a hybrid functional", "method": {"name": "a hybrid functional, starting from the crystal as relaxed in r²SCAN+rVV10", "program": "dft", "settings": {"hybrid": "r2SCAN0"}, "run_in": "r²SCAN0", "as_run": ["The DFT code calculated the crystal as relaxed in r²SCAN+rVV10, with no atom moved, in r²SCAN0, which has 25% exact exchange at every range, with the rest of exchange and correlation from r²SCAN."], "in_general": "Bands and any moments are made self-consistent in the hybrid from the ground state's magnetic order, with atoms held and without spin–orbit coupling. The less a crystal screens, the more exact exchange it needs. In our tests against 125 nonmagnetic solids' measured gaps, HSE06 was mostly nearer where PBE0 gave under 5 eV, which averaged 0.5 too wide. PBE0 was nearer above. Beyond 6.5 eV both fell short. The DFT code gives the levels and the moments, and our own scripts find the band edges among them.", "caveats": ["Spin–orbit coupling, which is left out, may narrow this gap. In our tests on 266 insulators with bismuth, pooled over methods from PBE and r²SCAN to hybrids and G₀W₀, it took 0.45 eV off the gap in the median, and up to 1.7."]}, "notes": ["The DFT code calculated the crystal as relaxed in r²SCAN+rVV10, with no atom moved, in r²SCAN0, which has 25% exact exchange at every range, with the rest of exchange and correlation from r²SCAN."], "values": {"band_gap_by_r²SCAN0_in_eV": 3.71}, "structure": {"cell": {"a": 10.719}, "sites": [["Cs", "8c", 0.25, 0.25, 0.25], ["Ag", "4a", 0, 0, 0], ["Bi", "4b", 0.5, 0.5, 0.5], ["Cl", "24e", 0.2486, 0, 0]], "relaxed_in": "r²SCAN+rVV10", "starting_structure": "a measured one from the Crystallography Open Database"}, "notes_on_the_results": {"notes": ["Band gap (r²SCAN0): 3.71 eV, indirect, from X to L. The least direct gap is 4.81 eV, at a point near k = (0.78, 0.44, 0.22). Spin–orbit coupling, which is left out, may narrow this gap. In our tests on 266 insulators with bismuth, pooled over methods from PBE and r²SCAN to hybrids and G₀W₀, it took 0.45 eV off the gap in the median, and up to 1.7. r²SCAN+rVV10's own gap is 2.13 eV, and its least direct gap is 3.16 eV. Here k is in the reciprocal axes of the conventional cell."]}, "run_times": {"this_calculation": ["r²SCAN0 single point with band energies (10 atoms, 3×3×3 k-mesh, bands at 4 k-points): 61 s on 16 vCPUs (Intel Xeon)."]}}